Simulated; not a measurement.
{"series": "RhCl(CO)2* + BH2* → Rh(CO)2* + BH2Cl*, on the clean faces of conductors", "what_changes": "the face", "about": "These values are gathered from the members' own records, and the series may have further members that aren't given here. A pair of members is compared in the methods that have both. The methods disagree on it if two put it in opposite orders, each by more than any stated margin, and it's otherwise too close to tell if one is within that margin. Signs are counted likewise. A percentage is null where the mean size is within the margin. Agreement between methods doesn't show that they're right.", "quantities": [{"quantity": "the reaction's energy, in eV", "methods_and_checks": ["Plane-wave PAW DFT. rev-vdW-DF2 made the structures and vibrations, from starts that learned potentials proposed, and r²SCAN+rVV10, optB88-vdW and RPBE are single points on those structures. optB88-vdW is close kin to rev-vdW-DF2, so their agreement shows little, and RPBE has no dispersion, so it binds large fragments too weakly. A star marks what is adsorbed. Each fragment is alone in its cell on a clean face, where a film that grows is crowded and rough. Energies are electronic, with no zero-point energy unless they say so. Against 9 binding energies of H, O and small molecules on Ru, Rh and Ir, derived from measurements, the mean absolute error was 0.33 eV (29% of the mean size) in rev-vdW-DF2, 0.49 (43%) in r²SCAN+rVV10, 0.33 (29%) in optB88-vdW and 0.29 (25%) in RPBE. In rev-vdW-DF2, all of them were too strong. RPBE's error is mostly that of NH₃ and two alkanes, which it binds too weakly or not at all. In rev-vdW-DF2, 7 differences between them of over 0.2 eV (0.61 on average) were 25% off, and 100% had the right sign. So rev-vdW-DF2 missed our pass mark (0.2 eV and 25%, with differences under 50% off and 85% right in sign). Trends between faces are barely tested. No measured case had a halogen, a precursor or a large ligand, or was on Mo or a compound. In all 26 whole reactions that were checked against tabulated enthalpies (of metal halides, carbonyls and RuO₄), all four methods put the way from the gaseous precursor to the film too far uphill, by a mean 1.6 to 1.9 eV a molecule (47% to 57% of the mean size). Their spread doesn't show this error, and how it's shared among the steps is unknown."], "members": [{"member": "Rh(100)", "rev-vdW-DF2": 0.7, "r²SCAN+rVV10": 0.92, "optB88-vdW": 0.51, "RPBE": 0.6}, {"member": "Rh(111)", "note": "Rh(CO)2* has a ligand that touches its Rh only by another atom than the usual C, which is 2.59 Å away.", "rev-vdW-DF2": 0.14, "r²SCAN+rVV10": 0.13, "optB88-vdW": 0.25, "RPBE": 0.17}, {"member": "Rh(211)", "rev-vdW-DF2": 0.17, "r²SCAN+rVV10": 0.21, "optB88-vdW": 0.16, "RPBE": 0.08}], "agreement": {"margin": 0.05, "all methods but RPBE": {"on_each_member's_sign": {"agree": 3, "disagree": 0}, "on_each_pair's_order": {"agree": 2, "disagree": 1}}, "all methods": {"on_each_member's_sign": {"agree": 3, "disagree": 0}, "on_each_pair's_order": {"agree": 2, "disagree": 1}}, "r²SCAN+rVV10 against rev-vdW-DF2": {"on_each_member's_sign": {"agree": 3, "disagree": 0}, "on_each_pair's_order": {"agree": 2, "disagree": 0, "too_close_to_tell": 1}, "mean_difference": 0.0833, "mean_absolute_difference_as_percent_of_the_mean_size": 26.7, "mean_absolute_difference_in_changes_between_members_as_percent_of_their_mean_size": 41.1}, "optB88-vdW against rev-vdW-DF2": {"on_each_member's_sign": {"agree": 3, "disagree": 0}, "on_each_pair's_order": {"agree": 2, "disagree": 0, "too_close_to_tell": 1}, "mean_difference": -0.03, "mean_absolute_difference_as_percent_of_the_mean_size": 30.7, "mean_absolute_difference_in_changes_between_members_as_percent_of_their_mean_size": 53.6}, "RPBE against rev-vdW-DF2": {"on_each_member's_sign": {"agree": 3, "disagree": 0}, "on_each_pair's_order": {"agree": 2, "disagree": 0, "too_close_to_tell": 1}, "mean_difference": -0.0533, "mean_absolute_difference_as_percent_of_the_mean_size": 21.8, "mean_absolute_difference_in_changes_between_members_as_percent_of_their_mean_size": 23.2}}}, {"quantity": "the barrier, as the rise from the reactants to the highest of them, the top and the products, in eV", "methods_and_checks": ["Plane-wave PAW DFT. rev-vdW-DF2 made the structures and vibrations, from starts that learned potentials proposed, and r²SCAN+rVV10, optB88-vdW and RPBE are single points on those structures. optB88-vdW is close kin to rev-vdW-DF2, so their agreement shows little, and RPBE has no dispersion, so it binds large fragments too weakly. A star marks what is adsorbed. Each fragment is alone in its cell on a clean face, where a film that grows is crowded and rough. Energies are electronic, with no zero-point energy unless they say so. Against 15 barriers of small molecules on Ru, Rh, Ir and NiAl, derived from measurements (three are those of functionals that match molecular beams, one of them RPBE), the mean absolute error was 0.41 eV (46% of the mean size) in rev-vdW-DF2, 0.50 (55%) in r²SCAN+rVV10, 0.35 (39%) in optB88-vdW and 0.16 (18%) in RPBE. On average rev-vdW-DF2 put the 7 from the gas 0.56 eV (77%) too low, the 5 splittings on the surface 0.29 eV (31%) too low and the 3 recombinations 0.28 eV (22%) too high. In rev-vdW-DF2, 29 differences between them of over 0.2 eV (0.87 on average) were 58% off, and 86% had the right sign. So rev-vdW-DF2 missed our pass mark (0.2 eV and 25%, with differences under 50% off and 85% right in sign). RPBE met it. Trends between faces are barely tested. No measured case had a halogen, a precursor or a large ligand, or was on Mo or a silicide. In all 26 whole reactions that were checked against tabulated enthalpies (of metal halides, carbonyls and RuO₄), all four methods put the way from the gaseous precursor to the film too far uphill, by a mean 1.6 to 1.9 eV a molecule (47% to 57% of the mean size). Their spread doesn't show this error, and how it's shared among the steps is unknown."], "members": [{"member": "Rh(100)", "note": "On the lowest proposed path DFT couldn't converge this step's saddle, so the barrier is only an estimate, which may be too high or too low. Further bonds part past its top.", "rev-vdW-DF2": 1.13, "r²SCAN+rVV10": 1.33, "optB88-vdW": 1.07, "RPBE": 1.04}, {"member": "Rh(111)", "note": "Rh(CO)2* has a ligand that touches its Rh only by another atom than the usual C, which is 2.59 Å away.", "rev-vdW-DF2": 0.63, "r²SCAN+rVV10": 0.7, "optB88-vdW": 0.65, "RPBE": 0.67}, {"member": "Rh(211)", "rev-vdW-DF2": 0.89, "r²SCAN+rVV10": 0.99, "optB88-vdW": 0.79, "RPBE": 0.71}], "agreement": {"margin": 0.05, "all methods but RPBE": {"on_each_member's_sign": {"agree": 3, "disagree": 0}, "on_each_pair's_order": {"agree": 3, "disagree": 0}}, "all methods": {"on_each_member's_sign": {"agree": 3, "disagree": 0}, "on_each_pair's_order": {"agree": 2, "disagree": 0, "too_close_to_tell": 1}}, "r²SCAN+rVV10 against rev-vdW-DF2": {"on_each_member's_sign": {"agree": 3, "disagree": 0}, "on_each_pair's_order": {"agree": 3, "disagree": 0}, "mean_difference": 0.123, "mean_absolute_difference_as_percent_of_the_mean_size": 14.0, "mean_absolute_difference_in_changes_between_members_as_percent_of_their_mean_size": 26.0}, "optB88-vdW against rev-vdW-DF2": {"on_each_member's_sign": {"agree": 3, "disagree": 0}, "on_each_pair's_order": {"agree": 3, "disagree": 0}, "mean_difference": -0.0467, "mean_absolute_difference_as_percent_of_the_mean_size": 6.8, "mean_absolute_difference_in_changes_between_members_as_percent_of_their_mean_size": 24.0}, "RPBE against rev-vdW-DF2": {"on_each_member's_sign": {"agree": 3, "disagree": 0}, "on_each_pair's_order": {"agree": 2, "disagree": 0, "too_close_to_tell": 1}, "mean_difference": -0.0767, "mean_absolute_difference_as_percent_of_the_mean_size": 11.7, "mean_absolute_difference_in_changes_between_members_as_percent_of_their_mean_size": 44.0}}}]}